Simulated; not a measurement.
{"formula": "Ca2SiO4", "space_group": "C2", "property": "spin–orbit splittings at the band edges", "method": {"name": "r²SCAN with spin–orbit coupling", "program": "dft", "known_error": "In our tests on 11 semiconductors with no atom heavier than tellurium, r²SCAN's split-off energies were typically 5% under the measured ones (in Carrier and Wei, arXiv:cond-mat/0403409), while its gaps are usually too narrow, and its spin splittings have had only one test against measurement (Sakano et al., arXiv:1205.3005)."}, "notes": ["The bands, and so the gap, were made self-consistent with spin–orbit coupling, with no atom moved.", "Coordinates of k are in the reciprocal axes of the conventional cell.", "The remaining notes are on the crystal's structure and ground state.", "The gap in r²SCAN is typically 20 to 30% too narrow, by our tests."], "structure": {"cell": {"a": 10.011, "b": 5.219, "c": 6.976, "beta": 93.97}, "sites": [["Ca", "2a", 0, 0, 0], ["Ca", "2b", 0, 0.0497, 0.5], ["Ca", "4c", 0.161, 0.4916, 0.1952], ["Si", "4c", 0.1695, 0.5142, 0.712], ["O", "4c", 0.0841, 0.3521, 0.8623], ["O", "4c", 0.1279, 0.8147, 0.7477], ["O", "4c", 0.1389, 0.409, 0.4973], ["O", "4c", 0.17, 0.971, 0.2242]], "relaxed_in": "r²SCAN", "starting_structure": "a calculated one from the Alexandria database"}, "values": {"r²SCAN_gap_without_the_coupling_eV": 4.89, "r²SCAN_gap_with_the_coupling_eV": 4.89, "valence_top_at": "near k = (0.33, 0, −0.5)", "conduction_bottom_at": "Γ", "valence_spin_splitting_meV": 2, "conduction_spin_splitting_meV": 0, "conduction_spin_splitting_coefficient_α_eV_Å": "under 0.05"}, "ground_state": {"method": "r²SCAN", "program": "dft", "energy_above_hull_meV_per_atom": 83, "magnetic_order": "none"}, "notes_on_the_results": {"notes": ["Without the coupling, neither edge is a threefold level that lies clear of the other bands, so no split-off energy is given.", "Spins at the valence edge: the band's two branches lie 2.3 meV apart. The edge is a valley away from the k-points at which time reversal makes them meet, so it has no linear coefficient.", "Spins at the conduction edge: the band's two branches lie within 1 meV of each other. Near Γ they have no splitting that is linear in k, or one with a coefficient under 0.05 eV Å.", "The remaining notes are on the crystal's structure and ground state.", "The crystal lies 83 meV per atom above another structure of this formula, a measured one (COD 9014595) in space group Pnma."]}, "run_times": {"this_property": ["r²SCAN+SOC single point with band energies (14 atoms, 60 k-points, with a search for the band edges over many further k-points): 88 s on 16 vCPUs (Intel Xeon)."]}}